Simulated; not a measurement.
{"series": "Core levels of the products of the adsorption of C2H4 on Si₀.₅Ge₀.₅(100)", "what_changes": "how the surface is ended", "about": "These values are gathered from the members' own records, and the series may have further members that aren't given here. A pair of members is compared in the methods that have both. The methods disagree on it if two put it in opposite orders, each by more than any stated margin, and it's otherwise too close to tell if one is within that margin. Signs are counted likewise. A percentage is null where the mean size is within the margin. Agreement between methods doesn't show that they're right.", "quantities": [{"quantity": "C 1s binding energy from the clean face's vacuum level, in eV", "methods_and_checks": ["Plane-wave PAW DFT in VASP 6.6.1, as the difference of total energies with and without a core hole, corrected on a surface for the hole's periodic images. Each functional takes the same structure, which r²SCAN+rVV10 in our DFT code relaxed, mostly from a learned potential's proposal. Each element's binding energies are tied to one measured line, so the functionals' agreement on their size shows little, and it's their changes between members that test them. The runs have a frozen core, and on our test molecules r²SCAN's 2p shifts of Al, Si, P and S were on average 6 to 7% larger than all-electron PySCF's, by up to 0.6 eV, and some metals' were off by as large a share or more. A small shift whose initial- and final-state parts nearly cancel can be off by a larger one. A member with unlike atoms of an element gives the sort that its note names. Unless the quantity names an element, that atom can be of another element from one member to the next, as the one that binds comes first. Outside metals each face has its own zero, its vacuum level, so a change of binding energy between faces includes that of their potentials, and spectra wouldn't show it as it stands. Members can differ in their site and coverage, and their own records have the known errors."], "members": [{"member": "Si₀.₅Ge₀.₅(100)-(2×1), with one Cl on each dimer atom", "note": "1s of C in C2H4, bonded to 2 H and C, and to Si of the surface", "r²SCAN": 289.66, "HSE06": 289.72, "PBEsol": 289.66}, {"member": "Si₀.₅Ge₀.₅(100)-(2×1), with one H on each dimer atom", "note": "1s of C in C2H5, bonded to 2 H and C, and to Si of the surface", "r²SCAN": 288.77, "HSE06": 288.79, "PBEsol": 288.83}, {"member": "Si₀.₅Ge₀.₅(100), with OH on each dimer's Si and H on its Ge, on alternate sides of the row", "note": "1s of C in C2H4, bonded to 2 H and C, and to Si of the surface", "r²SCAN": 288.43, "HSE06": 288.47, "PBEsol": 288.49}], "agreement": {"margin": 0.1, "all methods": {"on_each_member's_sign": {"agree": 3, "disagree": 0}, "on_each_pair's_order": {"agree": 3, "disagree": 0}}, "HSE06 against r²SCAN": {"on_each_member's_sign": {"agree": 3, "disagree": 0}, "on_each_pair's_order": {"agree": 3, "disagree": 0}, "mean_difference": 0.04, "mean_absolute_difference_as_percent_of_the_mean_size": 0.0, "mean_absolute_difference_in_changes_between_members_as_percent_of_their_mean_size": 3.3}, "PBEsol against r²SCAN": {"on_each_member's_sign": {"agree": 3, "disagree": 0}, "on_each_pair's_order": {"agree": 3, "disagree": 0}, "mean_difference": 0.04, "mean_absolute_difference_as_percent_of_the_mean_size": 0.0, "mean_absolute_difference_in_changes_between_members_as_percent_of_their_mean_size": 4.9}}}, {"quantity": "shift from free C2H4's C bonded to 2 H and C, in eV", "methods_and_checks": ["Plane-wave PAW DFT in VASP 6.6.1, as the difference of total energies with and without a core hole, corrected on a surface for the hole's periodic images. Each functional takes the same structure, which r²SCAN+rVV10 in our DFT code relaxed, mostly from a learned potential's proposal. Each element's binding energies are tied to one measured line, so the functionals' agreement on their size shows little, and it's their changes between members that test them. The runs have a frozen core, and on our test molecules r²SCAN's 2p shifts of Al, Si, P and S were on average 6 to 7% larger than all-electron PySCF's, by up to 0.6 eV, and some metals' were off by as large a share or more. A small shift whose initial- and final-state parts nearly cancel can be off by a larger one. A member with unlike atoms of an element gives the sort that its note names. Unless the quantity names an element, that atom can be of another element from one member to the next, as the one that binds comes first. Outside metals each face has its own zero, its vacuum level, so a change of binding energy between faces includes that of their potentials, and spectra wouldn't show it as it stands. Members can differ in their site and coverage, and their own records have the known errors."], "members": [{"member": "Si₀.₅Ge₀.₅(100)-(2×1), with one Cl on each dimer atom", "note": "1s of C in C2H4, bonded to 2 H and C, and to Si of the surface; counted from free C2H4's C bonded to 2 H and C", "r²SCAN": -1.18, "HSE06": -1.13, "PBEsol": -1.27}, {"member": "Si₀.₅Ge₀.₅(100)-(2×1), with one H on each dimer atom", "note": "1s of C in C2H5, bonded to 2 H and C, and to Si of the surface; counted from free C2H4's C bonded to 2 H and C", "r²SCAN": -2.06, "HSE06": -2.06, "PBEsol": -2.1}, {"member": "Si₀.₅Ge₀.₅(100), with OH on each dimer's Si and H on its Ge, on alternate sides of the row", "note": "1s of C in C2H4, bonded to 2 H and C, and to Si of the surface; counted from free C2H4's C bonded to 2 H and C", "r²SCAN": -2.4, "HSE06": -2.38, "PBEsol": -2.44}], "agreement": {"margin": 0.1, "all methods": {"on_each_member's_sign": {"agree": 3, "disagree": 0}, "on_each_pair's_order": {"agree": 3, "disagree": 0}}, "HSE06 against r²SCAN": {"on_each_member's_sign": {"agree": 3, "disagree": 0}, "on_each_pair's_order": {"agree": 3, "disagree": 0}, "mean_difference": 0.0233, "mean_absolute_difference_as_percent_of_the_mean_size": 1.2, "mean_absolute_difference_in_changes_between_members_as_percent_of_their_mean_size": 4.1}, "PBEsol against r²SCAN": {"on_each_member's_sign": {"agree": 3, "disagree": 0}, "on_each_pair's_order": {"agree": 3, "disagree": 0}, "mean_difference": -0.0567, "mean_absolute_difference_as_percent_of_the_mean_size": 3.0, "mean_absolute_difference_in_changes_between_members_as_percent_of_their_mean_size": 4.1}}}, {"quantity": "shift from the substrate's own line, of a surface atom that the species has changed, in eV", "methods_and_checks": ["Plane-wave PAW DFT in VASP 6.6.1, as the difference of total energies with and without a core hole, corrected on a surface for the hole's periodic images. Each functional takes the same structure, which r²SCAN+rVV10 in our DFT code relaxed, mostly from a learned potential's proposal. Each element's binding energies are tied to one measured line, so the functionals' agreement on their size shows little, and it's their changes between members that test them. The runs have a frozen core, and on our test molecules r²SCAN's 2p shifts of Al, Si, P and S were on average 6 to 7% larger than all-electron PySCF's, by up to 0.6 eV, and some metals' were off by as large a share or more. A small shift whose initial- and final-state parts nearly cancel can be off by a larger one. A member with unlike atoms of an element gives the sort that its note names. Unless the quantity names an element, that atom can be of another element from one member to the next, as the one that binds comes first. Outside metals each face has its own zero, its vacuum level, so a change of binding energy between faces includes that of their potentials, and spectra wouldn't show it as it stands. Members can differ in their site and coverage, and their own records have the known errors."], "members": [{"member": "Si₀.₅Ge₀.₅(100)-(2×1), with one Cl on each dimer atom", "note": "3d5/2 of surface Ge bonded to Cl, Si and Ge, and to C of the species", "r²SCAN": 0.63, "HSE06": 0.62, "PBEsol": 0.57}, {"member": "Si₀.₅Ge₀.₅(100)-(2×1), with one H on each dimer atom", "note": "2p3/2 of surface Si bonded to Si and 2 Ge, and to C of the species", "r²SCAN": 0.17, "HSE06": 0.17, "PBEsol": 0.14}, {"member": "Si₀.₅Ge₀.₅(100), with OH on each dimer's Si and H on its Ge, on alternate sides of the row", "note": "3d5/2 of surface Ge bonded to H and 2 Si, and to C of the species", "r²SCAN": 0.42, "HSE06": 0.4, "PBEsol": 0.39}], "agreement": {"margin": 0.1, "all methods": {"on_each_member's_sign": {"agree": 3, "disagree": 0}, "on_each_pair's_order": {"agree": 3, "disagree": 0}}, "HSE06 against r²SCAN": {"on_each_member's_sign": {"agree": 3, "disagree": 0}, "on_each_pair's_order": {"agree": 3, "disagree": 0}, "mean_difference": -0.01, "mean_absolute_difference_as_percent_of_the_mean_size": 2.5, "mean_absolute_difference_in_changes_between_members_as_percent_of_their_mean_size": 4.3}, "PBEsol against r²SCAN": {"on_each_member's_sign": {"agree": 3, "disagree": 0}, "on_each_pair's_order": {"agree": 3, "disagree": 0}, "mean_difference": -0.04, "mean_absolute_difference_as_percent_of_the_mean_size": 9.8, "mean_absolute_difference_in_changes_between_members_as_percent_of_their_mean_size": 6.5}}}]}